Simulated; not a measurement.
{"formula": "C14H12Cl2F3NO5", "space_group": "P1", "property": "relaxed structure and formation energy", "method": {"name": "r²SCAN+rVV10", "program": "dft", "known_error": "On molecular and organic crystals with hydrogen in our tests, none with a Hubbard U, it put 14 formation energies 0.1 eV per atom below their measured enthalpies, and made volumes 5% too small, on average. Its competing phases and elements may have used any of our builds. Put on one zero, their energies agreed within 0.13 meV per atom in nine of ten, but about one magnetic run in fifty ended in another state."}, "notes": ["The hull is built from a list of measured and predicted phases of these elements, in the same method. Most of those were relaxed by a learned potential and then loosely by DFT, which in a few left the potential's cell as it was.", "The formation energy leaves out zero-point energy, which matters with so much hydrogen, and in our tests those of compounds rich in N–H bonds lay 0.06 to 0.19 eV per atom below their measured enthalpies.", "The cohesive energy is relative to free atoms, and not to free molecules.", "An organic compound can lie far above the hull and still keep, since its bonds change only over high barriers.", "The groups are judged by their atoms' distances, and leave out bonds to metals.", "A label such as C1 counts that element's sites, in the structure's order.", "The formation energy is relative to graphite, H₂ molecules, O₂ molecules, N₂ molecules, Cl₂ molecules and F₂ molecules.", "Our list of phases has no other structure of this formula, so none was compared.", "In a crystal of molecules, the gap in r²SCAN+rVV10 was typically 35 to 45% narrower than by G₀W₀ in our tests."], "values": {"formation_energy_eV_per_atom": -0.518, "energy_above_hull_meV_per_atom": 264, "cohesive_energy_eV_per_atom": 4.85, "band_gap_eV": 3.72, "gap_is_direct": true, "least_direct_gap_eV": 3.72, "density_g_per_cm3": 1.74, "volume_Å3_per_atom": 10.35, "magnetic_order": "none", "covalent_groups_of_non_metals_per_formula_unit": {"C14H12Cl2F3NO5": 1}, "dimensions_of_bonding": 0, "is_polar": true, "nearest_neighbours_Å": {"H–N": 1.02, "C–H": 1.08, "C–O": 1.21, "C–F": 1.34, "C–C": 1.38, "C–Cl": 1.73}, "neighbours": {"C1 and C24": "2 H at 1.09 Å (110° apart) and 2 C at 1.52 Å (C–C–C 102°)", "C2, C6, C8, C17, C19 and C23": "1 H at 1.08 Å and 2 C at 1.38 to 1.40 Å (C–C–C 119 to 122°)", "C3 and C22": "2 O at 1.21 to 1.35 Å and 1 C at 1.48 to 1.49 Å", "C4 and C21": "3 F at 1.34 to 1.35 Å and 1 C at 1.51 Å", "C5, C11, C14 and C20": "2 H at 1.09 Å (109 to 110° apart), 1 O at 1.42 to 1.46 Å and 1 C at 1.51 to 1.52 Å (O–C–C 106 to 107°)", "C7 and C18": "1 H at 1.09 Å, 1 N at 1.44 Å and 2 C at 1.52 to 1.54 Å", "C9 and C16": "1 H at 1.09 Å, 2 O at 1.38 to 1.46 Å and 1 C at 1.54 Å", "C10 and C15": "2 O at 1.22 to 1.37 Å and 1 N at 1.33 Å", "C12, C13, C25 and C28": "2 C at 1.38 to 1.40 Å (121° apart) and 1 Cl at 1.73 Å", "C26 and C27": "3 C at 1.40 to 1.49 Å", "H1, H2, H3, H4, H5, H6, H7, H8, H9, H10, H11, H12, H13, H14, H15, H16, H17, H18, H20, H21, H23 and H24": "1 C at 1.08 to 1.09 Å", "H19 and H22": "1 N at 1.02 Å, facing 1 O at 1.82 to 1.84 Å (N–H···O 169 to 171°)", "O1, O2, O5, O6, O9 and O10": "2 C at 1.35 to 1.46 Å (110 to 117° apart)", "O3, O4, O7 and O8": "1 C at 1.21 to 1.22 Å", "N1 and N2": "1 H at 1.02 Å and 2 C at 1.33 to 1.44 Å (C–N–C 119 to 120°)", "Cl1, Cl2, Cl3 and Cl4": "1 C at 1.73 Å", "F1, F2, F3, F4, F5 and F6": "1 C at 1.34 to 1.35 Å"}, "lowest_mixture_of_other_formulas": [{"formula": "C", "share_of_atoms": 0.338}, {"formula": "(H3O)Cl", "space_group": "R3m", "share_of_atoms": 0.203, "formation_energy_eV_per_atom": -0.969, "structure_is_from": "the Materials Project"}, {"formula": "NH4(HF)3F", "space_group": "R3c", "share_of_atoms": 0.162, "formation_energy_eV_per_atom": -1.365, "structure_is_from": "the Materials Project"}, {"formula": "CO2", "space_group": "Pa-3", "share_of_atoms": 0.122, "formation_energy_eV_per_atom": -1.384, "structure_is_from": "the Materials Project"}, {"formula": "(H3O)(HF)F", "space_group": "P2_1/c", "share_of_atoms": 0.095, "formation_energy_eV_per_atom": -1.46, "structure_is_from": "the Materials Project"}, {"formula": "NH4Cl", "space_group": "P-43m", "share_of_atoms": 0.081, "formation_energy_eV_per_atom": -0.706, "structure_is_from": "the Materials Project"}], "energy_above_that_mixture_meV_per_atom": 264}, "structure": {"cell": {"a": 4.775, "b": 10.396, "c": 15.721, "alpha": 99.9, "beta": 94.76, "gamma": 90.65}, "sites": [["C", "1a", 0, 0, 0], ["C", "1a", -0.0012, 0.7449, 0.2478], ["C", "1a", 0.0503, 0.2307, 0.8094], ["C", "1a", 0.0833, 0.715, 0.5719], ["C", "1a", 0.1102, 0.1326, 0.049], ["C", "1a", 0.1599, -0.0014, 0.3229], ["C", "1a", 0.2059, 0.9693, 0.9307], ["C", "1a", 0.2127, 0.7658, 0.3138], ["C", "1a", 0.2652, 0.1063, 0.9112], ["C", "1a", 0.2647, 0.8318, 0.7946], ["C", "1a", 0.2748, 0.7132, 0.6531], ["C", "1a", 0.2922, 0.8935, 0.3507], ["C", "1a", 0.376, 0.201, 0.6098], ["C", "1a", 0.4152, 0.3797, 0.2998], ["C", "1a", 0.4217, 0.4266, 0.1586], ["C", "1a", 0.4184, 0.6409, 0.0432], ["C", "1a", 0.4512, 0.0924, 0.6463], ["C", "1a", 0.4788, 0.4945, 0.0227], ["C", "1a", 0.5165, 0.3202, 0.6365], ["C", "1a", 0.5743, 0.5996, 0.9054], ["C", "1a", 0.606, 0.4303, 0.3804], ["C", "1a", 0.6285, 0.8184, 0.1474], ["C", "1a", 0.6695, 0.1055, 0.7108], ["C", "1a", 0.6848, 0.4929, 0.9536], ["C", "1a", 0.7362, 0.3311, 0.7012], ["C", "1a", 0.8166, 0.2244, 0.7403], ["C", "1a", 0.8589, 0.8484, 0.2178], ["C", "1a", 0.943, 0.9755, 0.2572], ["H", "1a", -0.0009, 0.9262, 0.0414], ["H", "1a", 0.2221, 0.0973, 0.3527], ["H", "1a", 0.2535, 0.1233, 0.1054], ["H", "1a", 0.2274, 0.4383, 0.2992], ["H", "1a", 0.2261, 0.6677, 0.074], ["H", "1a", 0.2859, 0.4411, 0.9944], ["H", "1a", 0.3176, 0.6852, 0.3369], ["H", "1a", 0.3415, 0.6135, 0.6548], ["H", "1a", 0.3399, 0.0001, 0.6239], ["H", "1a", 0.3534, 0.2784, 0.3002], ["H", "1a", 0.399, 0.9323, 0.9586], ["H", "1a", 0.457, 0.1199, 0.8803], ["H", "1a", 0.4599, 0.7754, 0.6528], ["H", "1a", 0.4586, 0.4033, 0.6068], ["H", "1a", 0.4314, 0.5602, 0.8489], ["H", "1a", 0.6861, 0.3981, 0.9116], ["H", "1a", 0.7285, 0.0215, 0.7398], ["H", "1a", 0.7409, 0.6581, 0.8862], ["H", "1a", 0.8, 0.4368, 0.1105], ["H", "1a", 0.7893, 0.0078, 0.9691], ["H", "1a", 0.8956, 0.5187, 0.9846], ["H", "1a", 0.8853, 0.8657, 0.8414], ["H", "1a", 0.9436, 0.1991, 0.0688], ["H", "1a", 0.9372, 0.6458, 0.2184], ["O", "1a", 0.0272, 0.1296, 0.8522], ["O", "1a", 0.117, 0.7592, 0.7243], ["O", "1a", 0.1691, 0.4458, 0.1564], ["O", "1a", 0.2387, 0.3121, 0.8261], ["O", "1a", 0.2721, 0.1898, 0.9895], ["O", "1a", 0.4119, 0.685, 0.9654], ["O", "1a", 0.4396, 0.8894, 0.1315], ["O", "1a", 0.5186, 0.8521, 0.798], ["O", "1a", 0.5697, 0.3884, 0.2277], ["O", "1a", 0.6552, 0.6969, 0.1027], ["N", "1a", 0.0968, 0.876, 0.8563], ["N", "1a", 0.5885, 0.4398, 0.0965], ["Cl", "1a", 0.1026, 0.1876, 0.5294], ["Cl", "1a", 0.56, 0.9223, 0.4329], ["Cl", "1a", 0.7912, 0.1123, 0.2262], ["Cl", "1a", 0.8968, 0.4838, 0.731], ["F", "1a", -0.0031, 0.8368, 0.5671], ["F", "1a", 0.2195, 0.6723, 0.5017], ["F", "1a", 0.4703, 0.4238, 0.451], ["F", "1a", 0.6877, 0.5554, 0.3831], ["F", "1a", 0.8413, 0.3615, 0.3864], ["F", "1a", 0.851, 0.6393, 0.5676]], "relaxed_in": "r²SCAN+rVV10", "before_relaxation": {"source": "a measured one from the Crystallography Open Database", "space_group": "P1", "cell": {"a": 4.878, "b": 10.642, "c": 15.881, "alpha": 99.95, "beta": 96.95, "gamma": 90.63}, "sites": [["C", "1a", 0, 0, 0], ["C", "1a", 0.002, 0.7492, 0.2547], ["C", "1a", 0.0402, 0.2308, 0.8135], ["C", "1a", 0.0902, 0.7091, 0.5811], ["C", "1a", 0.1046, 0.1305, 0.0507], ["C", "1a", 0.1591, 0, 0.3272], ["C", "1a", 0.2016, 0.974, 0.9336], ["C", "1a", 0.2163, 0.7742, 0.3213], ["C", "1a", 0.2523, 0.1086, 0.9154], ["C", "1a", 0.2617, 0.8356, 0.8007], ["C", "1a", 0.2726, 0.708, 0.6636], ["C", "1a", 0.2923, 0.8991, 0.3566], ["C", "1a", 0.3605, 0.2056, 0.6133], ["C", "1a", 0.4091, 0.3692, 0.2958], ["C", "1a", 0.4151, 0.4278, 0.159], ["C", "1a", 0.4214, 0.6427, 0.0463], ["C", "1a", 0.4328, 0.0994, 0.6493], ["C", "1a", 0.4751, 0.4993, 0.0265], ["C", "1a", 0.503, 0.3213, 0.6405], ["C", "1a", 0.574, 0.6017, 0.9114], ["C", "1a", 0.5931, 0.4211, 0.3771], ["C", "1a", 0.6258, 0.8166, 0.152], ["C", "1a", 0.6527, 0.1104, 0.7146], ["C", "1a", 0.6767, 0.4962, 0.9601], ["C", "1a", 0.7243, 0.3308, 0.7058], ["C", "1a", 0.8019, 0.2258, 0.7441], ["C", "1a", 0.8601, 0.8485, 0.223], ["C", "1a", 0.9421, 0.9739, 0.2604], ["H", "1a", 0.0085, 0.9357, 0.0367], ["H", "1a", 0.2132, 0.0838, 0.3515], ["H", "1a", 0.2229, 0.1208, 0.1027], ["H", "1a", 0.2407, 0.4167, 0.2923], ["H", "1a", 0.247, 0.6583, 0.0706], ["H", "1a", 0.3035, 0.4532, 0.9992], ["H", "1a", 0.3081, 0.7075, 0.342], ["H", "1a", 0.3262, 0.6216, 0.668], ["H", "1a", 0.3358, 0.022, 0.63], ["H", "1a", 0.3603, 0.2802, 0.2943], ["H", "1a", 0.374, 0.9435, 0.9604], ["H", "1a", 0.4259, 0.1148, 0.8908], ["H", "1a", 0.4385, 0.7603, 0.6662], ["H", "1a", 0.4521, 0.3918, 0.6155], ["H", "1a", 0.4575, 0.5658, 0.8586], ["H", "1a", 0.6676, 0.414, 0.9221], ["H", "1a", 0.702, 0.0394, 0.7393], ["H", "1a", 0.7287, 0.6481, 0.8969], ["H", "1a", 0.7559, 0.4244, 0.1082], ["H", "1a", 0.8119, 0.0033, 0.9726], ["H", "1a", 0.8648, 0.5144, 0.9876], ["H", "1a", 0.9196, 0.8571, 0.8497], ["H", "1a", 0.9507, 0.1824, 0.0669], ["H", "1a", 0.951, 0.665, 0.2306], ["O", "1a", 0.0186, 0.1313, 0.8558], ["O", "1a", 0.1188, 0.7579, 0.732], ["O", "1a", 0.1692, 0.4478, 0.1547], ["O", "1a", 0.2284, 0.3081, 0.8303], ["O", "1a", 0.2593, 0.1899, 0.9942], ["O", "1a", 0.4165, 0.6864, 0.9688], ["O", "1a", 0.4372, 0.8829, 0.1361], ["O", "1a", 0.5115, 0.8584, 0.8061], ["O", "1a", 0.5589, 0.382, 0.2259], ["O", "1a", 0.6552, 0.6976, 0.1074], ["N", "1a", 0.0949, 0.882, 0.8578], ["N", "1a", 0.5818, 0.4455, 0.1011], ["Cl", "1a", 0.0836, 0.1944, 0.5328], ["Cl", "1a", 0.5625, 0.9322, 0.4394], ["Cl", "1a", 0.7879, 0.1049, 0.226], ["Cl", "1a", 0.8869, 0.4794, 0.7376], ["F", "1a", 0.0222, 0.8272, 0.5716], ["F", "1a", 0.2179, 0.6608, 0.5141], ["F", "1a", 0.4704, 0.408, 0.4453], ["F", "1a", 0.6564, 0.5447, 0.3825], ["F", "1a", 0.834, 0.3622, 0.384], ["F", "1a", 0.8535, 0.6421, 0.5752]]}}, "measured": ["Measured at 110 K: a = 4.878 Å, b = 10.642 Å, c = 15.881 Å, α = 99.95°, β = 96.95° and γ = 90.63° (Lu et al., Journal of the American Chemical Society, 2014; COD 4122620). The relaxed volume is 4.9% smaller. In the measured cell, the relaxed fractional coordinates put every atom but H within 0.21 Å of its measured place, and every H within 0.29 Å. A measured place of H is often rough, above all where it was found with X-rays, which hardly see H and put it too near the atom that it is bonded to."], "notes_on_the_results": {"notes": ["DFT reaches this structure both by itself and after a learned potential has taken the relaxation's first steps. No distortion of lower symmetry was looked for, except any that an order of spins or orbitals brings, so the crystal may be unstable against one.", "The strongest bonds, judged by their lengths, form separate C₁₄H₁₂O₅NCl₂F₃ groups, and the shortest contact between those is H–O at 1.82 Å. Between atoms other than H it is O–N at 2.83 Å.", "No moments survive from a start with parallel spins.", "The band gap is direct, at the zone-boundary point k = (0.5, 0, −0.5). Here k is in the reciprocal axes of the conventional cell."]}, "run_times": {"relaxation_and_ground_state": ["The learned potential PET-MAD, first guess at the structure, which DFT may not use (74 atoms): 71 s on 4 vCPUs (AMD EPYC).", "r²SCAN+rVV10 single point, 2 runs (74 atoms, 16 k-points, spin-polarised): 53 s to 2.1 min each on 16 vCPUs (Intel Xeon).", "r²SCAN+rVV10 relaxation, 4 runs (74 atoms): from 21 s (16 k-points, 2 steps) to 2.0 min (16 k-points, 14 steps) on 16 vCPUs, summing to 4.5 min.", "r²SCAN+rVV10 single point with band energies, 2 runs (74 atoms, 16 k-points): 43 s (bands at 30 k-points) and 50 s (bands at 59 k-points) on 16 vCPUs (Intel Xeon).", "Together these used 2.5 vCPU-hours."]}}